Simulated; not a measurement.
{"formula": "Li6PS5I", "space_group": "Cc", "property": "orbital make-up of the electronic states", "method": {"name": "r²SCAN, with Löwdin's projections of the states", "program": "our DFT code", "known_error": "In our tests on 61 crystals, our DFT code and VASP agreed within 0.05 eV on a centre and 1 point on a share nine times in ten, but another choice of orbitals often changes a share by 10 to 60% of itself, and typically moves a centre by 0.1 eV, or by 0.3 for an early metal's d and 0.7 for a metal's p."}, "notes": ["Our DFT code projects the states on free atoms' orbitals, made orthogonal by Löwdin's method, and our own script averages over energy, so counts and shares are approximate.", "A shell's centre is the mean energy of the middle 80% of its filled states, over all its element's atoms, and its marks are the means around their 10% and 90% points. Its count includes its share of the bonds, so a formally empty shell has one too.", "Energies are from the valence-band top, and states are counted down to −17 eV. A shell may have gaps between its marks, so its centre is a mean and needn't be a level. Weight in a distant band can pull a mark far out, and the centre too.", "The shares of the highest filled and the lowest empty state are means over any states that are degenerate with them. Those within 0.3 eV can differ, since a flatter band nearby can outweigh that state.", "These states are calculated without spin–orbit coupling, which would split I 5p.", "The remaining notes are on the crystal's structure and ground state.", "The gap in r²SCAN is typically 20 to 30% too narrow, by our tests."], "caution": "Some of these results are doubtful; see the notes after them.", "structure": {"cell": {"a": 12.497, "b": 7.227, "c": 12.294, "beta": 109.38}, "sites": [["Li", "4a", 0.0223, -0.0108, 0.001], ["Li", "4a", 0, 0.4906, 0.5], ["Li", "4a", 0.194, 0.0618, 0.2673], ["Li", "4a", 0.1922, 0.4533, 0.2646], ["Li", "4a", 0.2048, 0.3162, 0.0106], ["Li", "4a", 0.4194, 0.2504, 0.6729], ["P", "4a", 0.4572, 0.2546, 0.2397], ["S", "4a", 0.0841, 0.2554, 0.1168], ["S", "4a", 0.1314, 0.2433, 0.8025], ["S", "4a", 0.3973, 0.0197, 0.2933], ["S", "4a", 0.3981, 0.4864, 0.2972], ["S", "4a", 0.405, 0.2591, 0.063], ["I", "4a", 0.2015, 0.266, 0.4827]], "relaxed_in": "r²SCAN", "starting_structure": "a calculated one from the Materials Project"}, "values": {"filled_shells": {"P 3p": {"electrons_per_atom": 2.8, "centre_eV": null, "lower_mark_eV": null, "upper_mark_eV": -4.2}, "S 3p": {"electrons_per_atom": 5.0, "centre_eV": -1.46, "lower_mark_eV": null, "upper_mark_eV": -0.3}, "I 5p": {"electrons_per_atom": 5.6, "centre_eV": -1.16, "lower_mark_eV": -2.3, "upper_mark_eV": -0.3}}, "shares_within_0.3_eV_of_the_valence_band_top_percent": {"S 3p": 83, "I 5p": 14, "the rest": 2}, "shares_within_0.3_eV_of_the_conduction_band_bottom_percent": {"S 3p": 49, "P 3p": 2, "the rest": 49}, "shares_of_the_highest_filled_state_percent": {"S 3p": 78, "I 5p": 20, "the rest": 2}, "shares_of_the_lowest_empty_state_percent": {"S 3p": 50, "the rest": 50}}, "ground_state": {"method": "r²SCAN", "program": "our DFT code", "energy_above_hull_meV_per_atom": 0, "magnetic_order": "none"}, "notes_on_the_results": {"notes": ["Part of P 3p lies far down, among the s bands, which pull its lower mark down to −12.2 eV, and can pull its centre too, which comes out at −7.12 eV, so neither is given as a value.", "Part of S 3p lies far down, among the s bands, which pull its lower mark down to −4.7 eV, so that isn't given as a value.", "The rest of the states lies in shells that aren't named, such as most elements' outer s, or in no orbital, as between the atoms. At the conduction-band bottom it is so large that the named shells are a poor description. Most metals' empty p shells aren't projected on, so their neighbours' counts and shares take in part of that weight.", "The remaining notes are on the crystal's structure and ground state.", "The competing phase LiI in space group P6_3mc has its ions in tetrahedra, and isn't the usual form, which is rock salt.", "Learned potentials relaxed some other structures of this formula and put them higher, and DFT didn't calculate them, so one may still be lower."]}, "run_times": {"this_property": ["Our DFT code, r²SCAN single point with density of states (26 atoms, 48 k-points, 405-point k-mesh for the density of states): 64 s on 16 vCPUs (AMD EPYC)."]}}